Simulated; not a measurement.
{"formula": "Ag3Zn4Ga", "space_group": "P4/mmm", "property": "plasma frequency and Fermi velocity", "method": {"name": "r²SCAN", "program": "The DFT code and BoltzTraP2 26.3.1", "known_error": "In our tests on 28 metals, its plasma frequencies missed the measured ones by 13% in the median and were mostly too high, most of all in the magnets Fe and FeSn, at 1.7 and 2.6 times the measured."}, "notes": ["BoltzTraP2 interpolated the bands from 2604 irreducible k-points. The sums over the Fermi surface are at 300 K, without spin–orbit coupling. The plasma frequency is Drude's, unscreened. All electrons are taken to have one mean free path λ, which isn't calculated. Correlations that make electrons heavier are left out."], "values": {"plasma_frequency_eV": 8.49, "rms_fermi_velocity_1e5_m_per_s": 12.0, "resistivity_times_mean_free_path_1e-16_ohm_m2": 9.02, "lowest_plasma_frequency_eV": 8.25, "highest_plasma_frequency_eV": 8.61, "resistivity_times_mean_free_path_along_best_axis_1e-16_ohm_m2": 8.62, "resistivity_times_mean_free_path_along_worst_axis_1e-16_ohm_m2": 9.94}, "structure": {"cell": {"a": 2.833, "c": 15.635}, "sites": [["Ag", "1a", 0, 0, 0], ["Ag", "2g", 0, 0, 0.248], ["Zn", "2h", 0.5, 0.5, 0.1238], ["Zn", "2h", 0.5, 0.5, 0.3746], ["Ga", "1b", 0, 0, 0.5]], "relaxed_in": "r²SCAN", "starting_structure": "a calculated one from the Alexandria database"}, "ground_state": {"method": "r²SCAN", "program": "dft", "energy_above_hull_meV_per_atom": 65, "magnetic_order": "none"}, "notes_on_the_results": {"notes": ["The plasma frequency is 8.61 eV in the ab plane and 8.25 along c, with a root mean square of 8.49. On their own k-mesh, these sums have 0.30 states per eV and atom at the Fermi level.", "The resistivity times λ is 8.62 × 10⁻¹⁶ Ω m² in the ab plane and 9.94 along c, with a harmonic mean of 9.02."]}, "run_times": {"this_property": ["r²SCAN single point with band energies, 2 runs (8 atoms, 392 k-points): 18 s (bands at 77 k-points) and 24 s (bands at 162 k-points) on 4 vCPUs (AMD EPYC).", "r²SCAN single point with band energies, 10 runs (8 atoms, 392 k-points): from 11 s (bands at 320 k-points) to 17 s (bands at 868 k-points) on 16 vCPUs (AMD EPYC), summing to 2.4 min.", "BoltzTraP2, band interpolation and Boltzmann transport, 5 runs (8 atoms, 8 bands): from 13 s (77 irreducible k-points) to 52 s (2,604 irreducible k-points) on 4 vCPUs (Intel Xeon), summing to 1.9 min.", "Together these used 49 vCPU-minutes."]}}